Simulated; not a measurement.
{"series": "HfO2 with 2 Gd on cation sites and 1 anion vacancy, in a cell of 32 formula units, as a (111) film", "what_changes": "the strain", "about": "These values are gathered from the members' own records, and the series may have further members that aren't given here. A pair of members is compared in the methods that have both. The methods disagree on it if two put it in opposite orders, each by more than any stated margin, and it's otherwise too close to tell if one is within that margin. Signs are counted likewise. A percentage is null where the mean size is within the margin. Agreement between methods doesn't show that they're right.", "quantities": [{"quantity": "the monoclinic (P2₁/c) phase's energy over that of the polar phase in the film's named orientation, in meV per formula unit"}, {"quantity": "the tetragonal (P4₂/nmc) phase's energy over that of the polar phase in the film's named orientation, in meV per formula unit"}, {"quantity": "the best-oriented polar phase's energy over that of the polar phase in the film's named orientation, in meV per formula unit"}, {"quantity": "the polar phase's gap, in eV", "methods_and_checks": ["DFT, from structures that the learned potential PET-MAD proposed. Each semilocal functional has its own relaxations, and any other method is a single point on those of r²SCAN+rVV10. A film is a bulk cell, strained from its own composition's stress-free polar phase. The gap counts a defect's level. The nearest checks against measurements follow. The HSE06 gap, against a film of Hf0.5Zr0.5O2: 6% too high on 1 value (mark 10%). This met our marks."], "agreement": {"margin": 0.03, "all methods": {"on_each_pair's_order": {"agree": 16, "disagree": 0, "too_close_to_tell": 5}}, "r²SCAN against r²SCAN+rVV10": {"on_each_pair's_order": {"agree": 17, "disagree": 0, "too_close_to_tell": 4}, "mean_difference": 0.0871, "mean_absolute_difference_as_percent_of_the_mean_size": 2.3}, "PBEsol against r²SCAN+rVV10": {"on_each_pair's_order": {"agree": 17, "disagree": 0, "too_close_to_tell": 4}, "mean_difference": -0.403, "mean_absolute_difference_as_percent_of_the_mean_size": 10.6}, "LDA against r²SCAN+rVV10": {"on_each_pair's_order": {"agree": 18, "disagree": 0, "too_close_to_tell": 3}, "mean_difference": -0.449, "mean_absolute_difference_as_percent_of_the_mean_size": 11.8}, "HSE06 against r²SCAN+rVV10": {"on_each_pair's_order": {"agree": 18, "disagree": 0, "too_close_to_tell": 3}, "mean_difference": 1.11, "mean_absolute_difference_as_percent_of_the_mean_size": 29.1}}}, {"quantity": "the barrier to uniform reversal by the tetragonal structure, in meV per formula unit"}, {"quantity": "the barrier to uniform reversal across the cation planes, in meV per formula unit"}, {"quantity": "the barrier on the lowest free path found, in meV per formula unit"}, {"quantity": "the polarisation that reverses by the tetragonal structure, in μC/cm²", "methods_and_checks": ["DFT, from structures that the learned potential PET-MAD proposed. Each semilocal functional has its own relaxations, and any other method is a single point on those of r²SCAN+rVV10. A film is a bulk cell, strained from its own composition's stress-free polar phase. The nearest checks against measurements follow, for r²SCAN+rVV10. The polarisation by the tetragonal route, against spontaneous ones inferred from Y-doped HfO2 films: 12% off on 3 values (mark 20%). This met our marks. That polarisation, against √3 times the remanent one of (111) HfO2 films with Ce, Y or Zr: 2.1 times as large on 5 values (mark 20%); the changes are 46% off; 2 of 2 go the right way. This missed our marks. A remanent value counts only the part of a film that is polar and switches."], "agreement": {"margin": 0.3, "all methods": {"on_each_pair's_order": {"agree": 20, "disagree": 0, "too_close_to_tell": 1}}, "r²SCAN against r²SCAN+rVV10": {"on_each_pair's_order": {"agree": 20, "disagree": 0, "too_close_to_tell": 1}, "mean_difference": -2.34, "mean_absolute_difference_as_percent_of_the_mean_size": 4.9}, "PBEsol against r²SCAN+rVV10": {"on_each_pair's_order": {"agree": 20, "disagree": 0, "too_close_to_tell": 1}, "mean_difference": 0.157, "mean_absolute_difference_as_percent_of_the_mean_size": 0.4}, "LDA against r²SCAN+rVV10": {"on_each_pair's_order": {"agree": 20, "disagree": 0, "too_close_to_tell": 1}, "mean_difference": 2.6, "mean_absolute_difference_as_percent_of_the_mean_size": 5.4}}}, {"quantity": "the polarisation that reverses across the cation planes, in μC/cm²", "methods_and_checks": ["DFT, from structures that the learned potential PET-MAD proposed. Each semilocal functional has its own relaxations, and any other method is a single point on those of r²SCAN+rVV10. A film is a bulk cell, strained from its own composition's stress-free polar phase. The nearest checks against measurements follow, for r²SCAN+rVV10. The polarisation by the tetragonal route, against spontaneous ones inferred from Y-doped HfO2 films: 12% off on 3 values (mark 20%). This met our marks. That polarisation, against √3 times the remanent one of (111) HfO2 films with Ce, Y or Zr: 2.1 times as large on 5 values (mark 20%); the changes are 46% off; 2 of 2 go the right way. This missed our marks. A remanent value counts only the part of a film that is polar and switches."], "agreement": {"margin": 0.3, "all methods": {"on_each_pair's_order": {"agree": 19, "disagree": 0, "too_close_to_tell": 2}}, "r²SCAN against r²SCAN+rVV10": {"on_each_pair's_order": {"agree": 19, "disagree": 0, "too_close_to_tell": 2}, "mean_difference": 1.73, "mean_absolute_difference_as_percent_of_the_mean_size": 2.5}, "PBEsol against r²SCAN+rVV10": {"on_each_pair's_order": {"agree": 19, "disagree": 0, "too_close_to_tell": 2}, "mean_difference": 0.171, "mean_absolute_difference_as_percent_of_the_mean_size": 0.3}, "LDA against r²SCAN+rVV10": {"on_each_pair's_order": {"agree": 20, "disagree": 0, "too_close_to_tell": 1}, "mean_difference": -0.229, "mean_absolute_difference_as_percent_of_the_mean_size": 0.6}}}]}